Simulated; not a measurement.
{"title": "PH₂* → PH* + H*, at the two atoms of one dimer (Si–PH₂ and Si–H) on Si(001)-2×1", "sort": "decomposition of an adsorbed fragment", "process": "epitaxy on Si from the vapour, or its doping, pretreatment or contamination", "equation": "PH₂* → PH* + H*", "surface": "Si(001)-2×1: rows of dimers, eight to a cell. It is clean but for the reacting site. The site is the two atoms of one dimer (Si and Si), of which the first bears PH₂ and the second H. In the equation, * marks a group on the surface.", "series": [{"series": "decomposition of an adsorbed fragment, as the reaction changes (crystal: Si; face: (001)-2×1; cover of the other sites: none; site: the two atoms of one dimer; other atom's group: H)", "what_changes": "the reaction", "here": "PH₂* → PH* + H*, at the two atoms of one dimer (Si–PH₂ and Si–H)"}, {"series": "decomposition of an adsorbed fragment, as the crystal changes (reaction: PH₂* → PH* + H*; face: (001)-2×1; cover of the other sites: none; site: the two atoms of one dimer; other atom's group: H)", "what_changes": "the crystal", "here": "Si, at the two atoms of one dimer (Si–PH₂ and Si–H)"}, {"series": "decomposition of an adsorbed fragment, as the crystal changes (reaction: PH₂* → PH* + H*; face: (001)-2×1; cover of the other sites: none; other atom's group: H; strain: that of growth on Si; at the two atoms of one dimer (Si–PH₂ and Si–H))", "what_changes": "the crystal", "here": "Si"}, {"series": "decomposition of an adsorbed fragment, as the face changes (reaction: PH₂* → PH* + H*; crystal: Si; cover of the other sites: none; other atom's group: H)", "what_changes": "the face", "here": "(001)-2×1, at the two atoms of one dimer (Si–PH₂ and Si–H)"}, {"series": "decomposition of an adsorbed fragment, as the site changes (reaction: PH₂* → PH* + H*; crystal: Si; face: (001)-2×1; cover of the other sites: none; other atom's group: H)", "what_changes": "the site", "here": "at the two atoms of one dimer (Si–PH₂ and Si–H)"}, {"series": "decomposition of an adsorbed fragment, as the site's atoms change (reaction: PH₂* → PH* + H*; crystal: Si; face: (001)-2×1; cover of the other sites: none; site: the two atoms of one dimer; other atom's group: H)", "what_changes": "the site's atoms", "here": "at the two atoms of one dimer (Si–PH₂ and Si–H)"}, {"series": "decomposition of an adsorbed fragment, as the strain changes (reaction: PH₂* → PH* + H*; crystal: Si; face: (001)-2×1; cover of the other sites: none; other atom's group: H; at the two atoms of one dimer (Si–PH₂ and Si–H))", "what_changes": "the strain", "here": "none"}, {"series": "decomposition of an adsorbed fragment, as the top layers change (reaction: PH₂* → PH* + H*; crystal: Si; face: (001)-2×1; cover of the other sites: none; site: the two atoms of one dimer; other atom's group: H)", "what_changes": "the top layers", "here": "the crystal's own, at the two atoms of one dimer (Si–PH₂ and Si–H)"}, {"series": "decomposition of an adsorbed fragment, as a guest atom changes (reaction: PH₂* → PH* + H*; crystal: Si; face: (001)-2×1; cover of the other sites: none; other atom's group: H; at the two atoms of one dimer (Si–PH₂ and Si–H))", "what_changes": "a guest atom", "here": "none"}], "method": {"slab": "The slab has 7 atomic layers, and was built at the bulk's r²SCAN+rVV10 lattice constants. Its lowest two layers are held, as is the underside's ending of H. The top's reconstruction and cover were chosen, and weren't tested against others. For this record DFT relaxed all but the 64 held atoms of the slab's 148 (Si₁₁₂PH₃₅), in a periodic cell of 15.37 by 15.37 Å at 90° (2.36 nm²) that is 25 Å high.", "dft": "Plane-wave PAW DFT in our DFT code, with a cutoff of 510 eV (around which the plane waves fade out), the single k-point (0.25, 0.25), Gaussian smearing of 0.02 eV and a dipole correction. Structures were converged on r²SCAN+rVV10's own forces, to 0.03 eV/Å unless a doubt says otherwise, by our optimiser, in which a learned potential only chooses the next point. Each energy is then a single point with a search for lower electronic states, magnetic ones included. The values in HSE06-D3(BJ), rev-vdW-DF2 and RPBE are such single points on r²SCAN+rVV10's structures, and not those methods' own minima or saddles. RPBE has no dispersion term, so can put a state that dispersion binds, as it does a large adsorbed molecule, far too high.", "search": "Paths were searched with the potential PET-MAD (PET-MAD-S 1.6, learned from r²SCAN without spin), with D3(BJ) added. From 16 choices of reacting atoms it relaxed 109 poses with the bonds half made, tried to climb from 16 of them to saddles, and drove the bonds from 10 other starts, and found 13 paths, repeats included. The choices were of these sorts: the group's H moves to a surface Si atom that is two bonds from its site, and its P atom bonds to a surface Si atom that is bonded to its site; the group's H moves to a surface Si atom that is two bonds from its site, and its P atom bonds to a surface Si atom that is two bonds from its site; the group's H moves to a surface Si atom that is two bonds from its site, and its P atom bonds to a surface Si atom that is three or more bonds from its site; the group's H moves to a surface Si atom that is three or more bonds from its site, and its P atom bonds to a surface Si atom that is bonded to its site; the group's H moves to a surface Si atom that is three or more bonds from its site, and its P atom bonds to a surface Si atom that is two bonds from its site; the group's H moves to a surface Si atom that is three or more bonds from its site, and its P atom bonds to a surface Si atom that is three or more bonds from its site. 3 of the lowest paths were then tried in DFT. The record gives one that runs downhill from the gas if there is one, and otherwise the lowest, preferring those without side reactions. Each saddle has a negative curvature in DFT, and was followed down on both sides. A lower path, or another reaction altogether, may exist.", "zero_point_terms": "They are harmonic, from the vibrations of 12 atoms at and around the reacting bonds, with all the others held. Each is for r²SCAN+rVV10's own states, and needn't suit a method whose value is between others.", "warnings": "The optimiser's points go through the program's interface for dynamics, which can warn of a trajectory's energy whenever the search jumps to an unrelated structure. A real change of electronic state at a given structure shows against its single point, and is then listed as a doubt."}, "known_errors": ["This sort of step missed our check against measurements. Against a barrier that we estimated from the measured lifetime of SiH₃ on Si(001) and an assumed prefactor, with zero-point terms added and the lowest of our mechanisms, r²SCAN+rVV10 was 0.34 eV too low (36% of its size). On the same structures the error was 0.34 eV (37%) in HSE06-D3(BJ), 0.53 eV (56%) in rev-vdW-DF2, 0.40 eV (43%) in RPBE.", "In 94 random steps of this kind, a second search with two to four times the tries found a path more than 0.1 eV lower, or one with no barrier, in 6, where barriers averaged 1.0 eV. Six slower ones hadn't ended, and neither search can find a mechanism that wasn't among its routes.", "On our structures, mostly of non-metals, VASP's single points repeated 133 of r²SCAN+rVV10's barriers to 0.008 eV on average (1% of their mean size), and 159 reaction energies to 0.012 eV (1%). A finer k-mesh moved such values by under 0.01 eV on average (under 1%), and by 0.17 eV at most.", "Energies are electronic ones, extrapolated to no smearing, with no zero-point, thermal or entropy terms and no spin–orbit coupling. They hold for this slab and coverage, and the slab's size wasn't varied for this case."], "doubts": ["Some of these results are doubtful; see the notes after them."], "reacting_bonds": {"site_and_mechanism": "the group's H moves to a surface Si atom that is two bonds from its site, and its P atom bonds to a surface Si atom that is two bonds from its site", "bonds_to_form": ["H147–Si15", "P146–Si7"], "bonds_to_break": ["P146–H147"]}, "outcome": "Two saddles were found on the path.", "values": [{"quantity": "barrier", "definition": "The energy of saddle 1 less that of the surface before the step. It's the path's largest rise from a minimum to a later saddle. The path itself starts 0.18 eV above the latter, and no barrier between those two was calculated.", "eV": {"r²SCAN+rVV10": 0.95, "HSE06-D3(BJ)": 1.16, "rev-vdW-DF2": 1.2, "RPBE": 1.26}, "agreement": "The slab's 3 methods with dispersion span 0.25 eV, or 26% of r²SCAN+rVV10's value.", "zero_point_term_to_add_eV": {"r²SCAN+rVV10": -0.11}}, {"quantity": "reverse barrier", "definition": "The energy of saddle 1 less that of the path's end. It's the largest such rise on the way back from the path's end.", "eV": {"r²SCAN+rVV10": 1.34, "HSE06-D3(BJ)": 1.39, "rev-vdW-DF2": 1.31, "RPBE": 1.32}, "agreement": "The slab's 3 methods with dispersion span 0.08 eV, or 6% of r²SCAN+rVV10's value.", "zero_point_term_to_add_eV": {"r²SCAN+rVV10": -0.11}}, {"quantity": "reaction energy", "definition": "The energy of the path's end less that of the surface before the step. It's negative where the step releases energy. The product is the minimum in which this path ends, and may not be the lowest.", "eV": {"r²SCAN+rVV10": -0.39, "HSE06-D3(BJ)": -0.23, "rev-vdW-DF2": -0.11, "RPBE": -0.06}, "agreement": "The slab's 3 methods with dispersion agree on the sign, and span 0.28 eV, or 72% of r²SCAN+rVV10's value. RPBE, without dispersion, has the same sign as r²SCAN+rVV10.", "zero_point_term_to_add_eV": {"r²SCAN+rVV10": 0.0}}, {"quantity": "reaction energy to the lowest product found", "definition": "The same equation's energy, to the lowest product of a separate search over sites and conformers, which was built by rule and relaxed by DFT. No path to that product was calculated. This case's series take this value. Its route or site, before it relaxed: the group's P atom bridges to a Si atom of the next dimer along the row, and what it loses takes that dimer's other atom. In it Si15 is bonded to Si27, P146, Si16 and Si31; Si16 is bonded to H147, Si28, Si32 and Si15; P146 is bonded to H148, Si15 and Si11; H147 is bonded to Si16. Its total moment in r²SCAN+rVV10 is 0.0 μB, unlike that of the path's end.", "eV": {"r²SCAN+rVV10": -0.64, "HSE06-D3(BJ)": -0.54, "rev-vdW-DF2": -0.54, "RPBE": -0.48}, "agreement": "The slab's 3 methods with dispersion agree on the sign, and span 0.10 eV, or 16% of r²SCAN+rVV10's value. RPBE, without dispersion, has the same sign as r²SCAN+rVV10."}], "rate_constants": {"about": "log₁₀ of rates in s⁻¹ over one saddle at one site, by harmonic transition-state theory. Each takes its method's energies, and r²SCAN+rVV10's quantum vibrations of the atoms that the zero-point terms cover, with those under 50 cm⁻¹ raised to that. The spread is that of the methods with dispersion. It isn't the whole error, since tunnelling, other paths, anharmonic motion and the other atoms' entropy are left out. None is given where a barrier is too low for the theory, or from a molecule that the method binds by under 3kT. They haven't been checked against measurements, and aren't rates of growth or etching.", "tables": [{"of": "From the surface before the step over saddle 1.", "rates": [{"celsius": 400, "log10_per_second": {"r²SCAN+rVV10": 6.3, "HSE06-D3(BJ)": 4.7, "rev-vdW-DF2": 4.4, "RPBE": 3.9}, "spread_in_decades": 1.9}, {"celsius": 600, "log10_per_second": {"r²SCAN+rVV10": 7.8, "HSE06-D3(BJ)": 6.5, "rev-vdW-DF2": 6.3, "RPBE": 6.0}, "spread_in_decades": 1.5}, {"celsius": 800, "log10_per_second": {"r²SCAN+rVV10": 8.7, "HSE06-D3(BJ)": 7.7, "rev-vdW-DF2": 7.5, "RPBE": 7.2}, "spread_in_decades": 1.2}, {"celsius": 1000, "log10_per_second": {"r²SCAN+rVV10": 9.4, "HSE06-D3(BJ)": 8.5, "rev-vdW-DF2": 8.4, "RPBE": 8.1}, "spread_in_decades": 1.0}]}, {"of": "Backwards from the path's end over saddle 1.", "rates": [{"celsius": 400, "log10_per_second": {"r²SCAN+rVV10": 4.3, "HSE06-D3(BJ)": 3.9, "rev-vdW-DF2": 4.5, "RPBE": 4.5}, "spread_in_decades": 0.6}, {"celsius": 600, "log10_per_second": {"r²SCAN+rVV10": 6.5, "HSE06-D3(BJ)": 6.2, "rev-vdW-DF2": 6.7, "RPBE": 6.6}, "spread_in_decades": 0.5}, {"celsius": 800, "log10_per_second": {"r²SCAN+rVV10": 7.9, "HSE06-D3(BJ)": 7.7, "rev-vdW-DF2": 8.0, "RPBE": 8.0}, "spread_in_decades": 0.3}, {"celsius": 1000, "log10_per_second": {"r²SCAN+rVV10": 8.9, "HSE06-D3(BJ)": 8.7, "rev-vdW-DF2": 9.0, "RPBE": 8.9}, "spread_in_decades": 0.3}]}]}, "notes": ["HSE06-D3(BJ)'s values are less sure, since the program warned of the surface before the step, saddle 1, saddle 2 and the path's end (dispersion reference change).", "rev-vdW-DF2's values are less sure, since the program warned of the path's end (changed order)."], "states": {"about": "All of these are r²SCAN+rVV10's, unless a key names another method. An atom's number is its place in the cell, and a bonded neighbour is any atom within about 1.3 times the sum of the covalent radii, which at a saddle can be a mere contact. Energies count from the surface before the step, with any arriving gas far away. An imaginary wavenumber is from DFT's curvature along a direction that the optimiser's model gave, so its size is a lower limit. Stiff vibrations are the harmonic ones above 1300 cm⁻¹, of the atoms around the reacting bonds alone. Bader's charges are left out where their basins were doubtful, and on a slab with covalent bonds between like atoms, where their signs can mislead. Löwdin's are on another scale, and are too positive by the electrons that their orbitals miss, as their mean shows. Atoms' moments are Hirshfeld's. A slab's gap and edges are those of the whole thin slab at its k-points, surface states and underside included, so they aren't the material's own. Those points omit Γ, so they can overstate even the slab's gap, and serve only to compare states. The dipole is the whole cell's, and is positive where its positive end is on top.", "in_order": [{"state": "the surface before the step", "is": "a minimum", "energy_eV": 0.0, "lengths_Å": {"H147–Si15": 3.4, "P146–Si7": 4.2, "P146–H147": 1.42}, "stiff_vibrations_per_cm": [2339, 2358], "bonded_neighbours_Å": {"Si7": "Si8 2.32, Si19 2.38, Si23 2.39", "Si15": "Si16 2.32, Si31 2.38, Si27 2.39", "P146": "H147 1.42, H148 1.43, Si11 2.27", "H147": "P146 1.42"}, "loewdin_charges_e": {"Si7": -0.13, "Si15": -0.14, "P146": 0.0, "H147": 0.05, "mean of all atoms": 0.04}, "gap_eV": {"r²SCAN+rVV10": 0.64, "HSE06-D3(BJ)": 1.02}, "band_edges_from_the_vacuum_eV": {"r²SCAN+rVV10": {"highest_filled": -5.34, "lowest_empty": -4.7}, "HSE06-D3(BJ)": {"highest_filled": -5.51, "lowest_empty": -4.49}}, "dipole_e_Å": -0.29}, {"state": "the path's start", "is": "a minimum", "energy_eV": 0.18, "lengths_Å": {"H147–Si15": 3.71, "P146–Si7": 4.4, "P146–H147": 1.42}}, {"state": "saddle 1", "is": "a saddle", "energy_eV": 0.95, "lengths_Å": {"H147–Si15": 1.7, "P146–Si7": 5.34, "P146–H147": 1.86}, "angles_deg": {"P146–H147–Si15": 144, "H147–P146–Si7": 134}, "imaginary_wavenumber_per_cm": 1081, "stiff_vibrations_per_cm": [2328], "bonded_neighbours_Å": {"Si7": "Si8 2.30, Si19 2.34, Si23 2.35", "Si15": "H147 1.70, Si27 2.34, Si16 2.37, Si31 2.37", "P146": "H148 1.43, Si11 2.28", "H147": "Si15 1.70"}, "loewdin_charges_e": {"Si7": 0.02, "Si15": 0.12, "P146": 0.0, "H147": -0.03, "mean of all atoms": 0.04}, "moments_muB": {"cell": 0.0, "Si16": 0.55, "Si8": -0.46, "Si7": 0.45, "P146": -0.44}, "gap_eV": {"r²SCAN+rVV10": 0.53, "HSE06-D3(BJ)": 0.88}, "dipole_e_Å": -0.22}, {"state": "intermediate 1", "is": "a minimum", "energy_eV": 0.3, "lengths_Å": {"H147–Si15": 1.49, "P146–Si7": 4.44, "P146–H147": 3.97}}, {"state": "saddle 2", "is": "a saddle", "energy_eV": 0.34, "lengths_Å": {"H147–Si15": 1.49, "P146–Si7": 3.61, "P146–H147": 4.76}, "angles_deg": {"P146–H147–Si15": 96, "H147–P146–Si7": 136}, "imaginary_wavenumber_per_cm": 61, "stiff_vibrations_per_cm": [2168, 2319], "bonded_neighbours_Å": {"Si7": "Si8 2.33, Si23 2.34, Si19 2.35", "Si15": "H147 1.49, Si31 2.36, Si27 2.36, Si16 2.39", "P146": "H148 1.43, Si11 2.25", "H147": "Si15 1.49"}, "loewdin_charges_e": {"Si7": 0.04, "Si15": 0.17, "P146": -0.03, "H147": -0.04, "mean of all atoms": 0.04}, "moments_muB": {"cell": 0.0, "P146": -0.67, "Si16": 0.59, "Si8": -0.5, "Si7": 0.42}, "gap_eV": {"r²SCAN+rVV10": 0.55, "HSE06-D3(BJ)": 0.9}, "dipole_e_Å": -0.25}, {"state": "the path's end", "is": "a minimum", "energy_eV": -0.39, "lengths_Å": {"H147–Si15": 1.49, "P146–Si7": 2.39, "P146–H147": 5.78}, "stiff_vibrations_per_cm": [2168, 2313], "bonded_neighbours_Å": {"Si7": "Si23 2.32, Si8 2.39, Si19 2.42, P146 2.39", "Si15": "H147 1.49, Si31 2.37, Si27 2.38, Si16 2.39", "P146": "H148 1.43, Si7 2.39, Si11 2.39", "H147": "Si15 1.49"}, "loewdin_charges_e": {"Si7": 0.14, "Si15": 0.17, "P146": -0.06, "H147": -0.04, "mean of all atoms": 0.04}, "moments_muB": {"cell": -2.0, "Si16": -0.59, "Si8": -0.58, "Si3": -0.11}, "gap_eV": {"r²SCAN+rVV10": 0.51, "HSE06-D3(BJ)": 0.84}, "dipole_e_Å": -0.2}]}, "structures": {"about": "Positions in Å of the reacting groups and the atoms that hold them, with the vacuum along +z. The slab is periodic in its plane, so two bonded atoms may be printed a cell apart. The minima and saddles are r²SCAN+rVV10's.", "the path's start": "Si7 8.48 3.86 14.89; Si8 10.79 3.83 14.85; Si11 8.40 7.69 15.03; Si15 8.48 11.51 14.89; Si16 10.79 11.55 14.84; Si19 7.78 1.94 13.78; Si23 7.80 5.80 13.77; Si27 7.80 9.58 13.76; Si31 7.78 13.43 13.78; P146 7.61 7.53 17.15; H147 7.83 8.91 17.44; H148 6.26 7.75 16.76", "saddle 1": "Si7 8.47 3.87 14.91; Si8 10.77 3.84 14.84; Si11 8.42 7.83 15.01; Si15 8.43 11.37 14.96; Si16 10.80 11.51 14.90; Si19 7.78 1.94 13.79; Si23 7.77 5.85 13.86; Si27 7.85 9.59 13.56; Si31 7.76 13.36 13.86; P146 7.74 8.74 16.98; H147 7.98 10.46 16.32; H148 6.38 8.83 16.55", "saddle 2": "Si7 8.45 3.94 14.93; Si8 10.78 3.85 14.88; Si11 8.42 7.64 14.99; Si15 8.43 11.52 15.02; Si16 10.82 11.54 14.94; Si19 7.77 1.98 13.82; Si23 7.83 5.80 13.66; Si27 7.78 9.60 13.81; Si31 7.79 13.41 13.77; P146 7.67 6.83 16.95; H147 7.89 11.55 16.41; H148 6.32 6.80 16.48", "the path's end": "Si7 8.43 4.18 14.96; Si8 10.81 3.91 14.92; Si11 8.42 7.40 14.95; Si15 8.41 11.49 15.05; Si16 10.80 11.51 14.96; Si19 7.74 2.09 13.94; Si23 7.88 5.78 13.38; Si27 7.76 9.50 13.93; Si31 7.77 13.40 13.80; P146 7.85 5.79 16.63; H147 7.90 11.56 16.45; H148 6.47 5.78 16.23"}, "notes_on_the_results": {"doubts": ["In at least one state a bare dimer is flat, with opposed spins, where the clean face's are buckled. ", "The program warned of the lowest product in HSE06-D3(BJ) (dispersion reference change).", "The total spin changes between saddle 2 and the path's end. The crossing between the spin states wasn't calculated, and may lie higher or slow the step.", "The program warned of the electronic state or energy of the path's end (changed order)."]}, "run_times": ["relaxations with the learned potential PET-MAD and D3(BJ) (148 atoms): 58 s on 8 vCPUs (Intel Xeon).", "r²SCAN+rVV10 relaxation in our DFT code, with the learned potential PET-MAD choosing the steps, 14 runs (148 atoms): 54 to 714 s each on 16 vCPUs (AMD EPYC, Intel Xeon).", "r²SCAN+rVV10 single point in our DFT code, with a search for lower electronic states, 23 runs (148 atoms): 127 to 827 s each on 16 vCPUs (AMD EPYC, Intel Xeon).", "search for the step's paths with the learned potential PET-MAD and D3(BJ) (148 atoms): 2,704 s on 16 vCPUs (AMD EPYC).", "r²SCAN+rVV10 search for saddles and their ends in our DFT code, with the learned potential PET-MAD choosing the steps, 2 runs (148 atoms): 1,348 to 4,796 s each on 16 vCPUs (AMD EPYC).", "rev-vdW-DF2 single point in our DFT code, with a search for lower electronic states, 2 runs (148 atoms): 64 to 79 s each on 16 vCPUs (AMD EPYC).", "RPBE single point in our DFT code, with a search for lower electronic states, 2 runs (148 atoms): 49 to 131 s each on 16 vCPUs (AMD EPYC, Intel Xeon).", "HSE06-D3(BJ) single point in our DFT code, with a search for lower electronic states (148 atoms): 19 s on one H200.", "rev-vdW-DF2 single points on 3 structures in our DFT code, with a search for lower electronic states (148 atoms): 1,097 s on 16 vCPUs (Intel Xeon).", "RPBE single points on 3 structures in our DFT code, with a search for lower electronic states (148 atoms): 656 s on 16 vCPUs (Intel Xeon).", "HSE06-D3(BJ) single points on 3 structures in our DFT code, with a search for lower electronic states (148 atoms): 64 s on one H200.", "r²SCAN+rVV10 force constants by finite differences in our DFT code, 4 runs (148 atoms): 1,173 to 5,205 s each on 16 vCPUs (AMD EPYC, Intel Xeon).", "search for the lowest product with the learned potential PET-MAD and D3(BJ) (148 atoms): 572 s on 16 vCPUs (AMD EPYC).", "HSE06-D3(BJ) single point in our DFT code, with a search for lower electronic states (148 atoms): 917 s on 16 vCPUs (AMD EPYC)."]}